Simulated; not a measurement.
{"formula": "Sm3Ga", "space_group": "Pm-3m", "property": "optical response and colour of a metal", "method": {"name": "r²SCAN", "program": "our DFT code", "known_error": "In our tests on 21 metals, its reflectance near 633 nm missed the measured one by 4 percentage points in the median, but by 19 to 28 in copper, TiN and AuAl₂, and in an earlier test by 38 in VN."}, "notes": ["The spectrum is that of independent particles, without local fields or spin–orbit coupling. The free electrons' damping isn't calculated, but taken as 0.1 eV. The transitions between bands are smeared by 0.1 eV, and their lifetimes, which would smooth peaks and dips, are left out.", "A reflectance is a flat surface's at normal incidence, and the colour is that of its mirror reflection in daylight. They and ε are means over polarisations. The film is free-standing and has that mean ε, and the sunlight is AM1.5G. The sphere is far smaller than the wavelength, and a value for a range is a mean over photon energy.", "The 4f electrons of Sm are held in the core, so every transition from or to them is missing.", "The lowest plasmon is taken as the first energy at which ε₁ rises through zero with an ε₂ under 2, or under 5 if that zero is sharp. The strongest peak of energy loss can lie far higher. Over 8 eV ε₁ often grazes zero, so the plasmon can be many eV wide, and another zero could have counted. Its energy hasn't been tested against measurement.", "The remaining notes are on the crystal's structure and ground state.", "A real form can lie above another if it is made at high pressure or temperature. DFT can also misrank two forms, as r²SCAN puts rutile above anatase, and hcp Co above bcc.", "Sm is calculated as trivalent, with its 4f electrons held in the core, so their moment and levels are left out. Its PAW file is pslibrary's, regenerated with an added f projector that was set by agreement with VASP."], "values": {"unscreened_plasma_energy_of_free_electrons_eV": 3.99, "lowest_plasmon_eV": 12.83, "interband_onset_eV": null, "reflectance_percent": {"450 nm": 53, "550 nm": 66, "633 nm": 66, "650 nm": 66}, "permittivity_at_633_nm": {"ε1": -10, "ε2": 30}, "interband_ε2": {"0.5 eV": 13, "0.75 eV": 36, "1 eV": 31, "1.25 eV": 28, "1.5 eV": 37, "2 eV": 28, "3 eV": 10, "5 eV": 7.6}, "plasmonic_quality_−ε1/ε2_at_633_nm": 0.34, "colour_CIELAB": {"L*": 85, "a*": -3, "b*": 10, "C*": 11}, "sunlight_absorbed_by_an_opaque_piece_percent": 39, "daylight_through_a_10_nm_film_percent": 20, "absorption_of_a_small_sphere_in_water_um2_per_um3": {"400 to 700 nm": 17, "700 to 1350 nm": 3.8}, "mean_interband_ε2_from_800_to_2500_nm": 31}, "structure": {"cell": {"a": 4.78}, "sites": [["Sm", "3c", 0, 0.5, 0.5], ["Ga", "1a", 0, 0, 0]], "relaxed_in": "r²SCAN", "starting_structure": "a calculated one from the Materials Project"}, "ground_state": {"method": "r²SCAN", "program": "our DFT code", "energy_above_hull_meV_per_atom": 81, "magnetic_order_without_4f_moments": "none"}, "notes_on_the_results": {"notes": ["The mean ε₁ first rises through zero at 0.61 eV, but with an ε₂ of 32 that is too damped to count as a plasmon. The lowest zero that is sharp, or has little loss, is the plasmon at 12.83 eV.", "Up to 8 eV, the mean ε₂ of the transitions between bands has local peaks of 36 at 0.8 eV, 38 at 1.6 eV and 13 at 3.6 eV. It is already over 1 at 0.3 eV, the lowest energy that is looked at, so no onset is given. A clear window, in which it stays under 1 just above the plasmon, is looked for only where the plasmon lies under 5 eV.", "Between 0.5 and 5 eV, a small sphere of it in water absorbs with its most prominent peak at 3.12 eV, where its cross-section for each volume is 34 μm² per μm³ and ε is −2.0 + 9.6i. By 5 eV that cross-section has risen further, to 70. The sphere's plasmon needs ε₁ near −3.5 and a small ε₂.", "The remaining notes are on the crystal's structure and ground state.", "Another structure of this formula, one from Alexandria in space group Immm, lies 31 meV per atom below the crystal."]}, "run_times": {"this_property": ["Our DFT code, r²SCAN single point with independent-particle optics (4 atoms, 9×9×9 k-mesh, 46 empty bands): 76 s on 4 vCPUs (AMD EPYC)."]}}